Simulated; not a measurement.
{"series": "Ions by the loss of nBu from M(nBu)Cl2, in the gas", "what_changes": "the central atom, M", "about": "These values are gathered from the members' own records, and the series may have further members that aren't given here. A pair of members is compared in the methods that have both. The methods disagree on it if two put it in opposite orders, each by more than any stated margin, and it's otherwise too close to tell if one is within that margin. Signs are counted likewise. A percentage is null where the mean size is within the margin. Agreement between methods doesn't show that they're right.", "quantities": [{"quantity": "the threshold at 0 K of dissociative attachment, with the electron on what is lost, in eV", "methods_and_checks": ["A threshold is the least energy that an electron has to bring for the parts at rest, with no barrier or resonance calculated, and a negative one means that the step gives out energy. Single points in PySCF, in a triple-zeta basis with diffuse functions (quadruple zeta for CCSD(T)), on ωB97X-D3(BJ) structures, with a shared spin–orbit shift and, unless the value is vertical, zero-point energy. A member may never have been made. Each ion has the lowest form that any start reached. Other isomers weren't searched for, and may lie lower. Thresholds of attachment aren't checked against measurements."], "members": [{"member": "e⁻ + Al(nBu)Cl2 → AlCl2 + nBu⁻", "ωB97M-V": 3.56, "PBE0-D3(BJ)": 3.46, "r²SCAN-D4": 3.31, "B2GP-PLYP-D3(BJ)": 3.47, "CCSD(T)": 3.43}, {"member": "e⁻ + Si(nBu)Cl2 → SiCl2 + nBu⁻", "ωB97M-V": 1.82, "PBE0-D3(BJ)": 2.21, "r²SCAN-D4": 2.19, "B2GP-PLYP-D3(BJ)": 2.07, "CCSD(T)": 1.9}, {"member": "e⁻ + Sn(nBu)Cl2 → SnCl2 + nBu⁻", "ωB97M-V": 0.94, "PBE0-D3(BJ)": 1.08, "r²SCAN-D4": 1.02, "B2GP-PLYP-D3(BJ)": 0.97, "CCSD(T)": 0.89}], "agreement": {"margin": 0.05, "all methods": {"on_each_member's_sign": {"agree": 3, "disagree": 0}, "on_each_pair's_order": {"agree": 3, "disagree": 0}}, "PBE0-D3(BJ) against ωB97M-V": {"on_each_member's_sign": {"agree": 3, "disagree": 0}, "on_each_pair's_order": {"agree": 3, "disagree": 0}, "mean_difference": 0.143, "mean_absolute_difference_as_percent_of_the_mean_size": 10.0, "mean_absolute_difference_in_changes_between_members_as_percent_of_their_mean_size": 18.7}, "r²SCAN-D4 against ωB97M-V": {"on_each_member's_sign": {"agree": 3, "disagree": 0}, "on_each_pair's_order": {"agree": 3, "disagree": 0}, "mean_difference": 0.0667, "mean_absolute_difference_as_percent_of_the_mean_size": 11.1, "mean_absolute_difference_in_changes_between_members_as_percent_of_their_mean_size": 23.7}, "B2GP-PLYP-D3(BJ) against ωB97M-V": {"on_each_member's_sign": {"agree": 3, "disagree": 0}, "on_each_pair's_order": {"agree": 3, "disagree": 0}, "mean_difference": 0.0633, "mean_absolute_difference_as_percent_of_the_mean_size": 5.9, "mean_absolute_difference_in_changes_between_members_as_percent_of_their_mean_size": 13.0}, "CCSD(T) against ωB97M-V": {"on_each_member's_sign": {"agree": 3, "disagree": 0}, "on_each_pair's_order": {"agree": 3, "disagree": 0}, "mean_difference": -0.0333, "mean_absolute_difference_as_percent_of_the_mean_size": 4.1, "mean_absolute_difference_in_changes_between_members_as_percent_of_their_mean_size": 8.0}}}, {"quantity": "the threshold at 0 K of dissociative ionisation, in eV", "methods_and_checks": ["A threshold is the least energy that an electron has to bring for the parts at rest, with no barrier or resonance calculated, and a negative one means that the step gives out energy. Single points in PySCF, in a triple-zeta basis with diffuse functions (quadruple zeta for CCSD(T)), on ωB97X-D3(BJ) structures, with a shared spin–orbit shift and, unless the value is vertical, zero-point energy. A member may never have been made. Each ion has the lowest form that any start reached. Other isomers weren't searched for, and may lie lower. The check that follows covers only the members that are marked as within it. On 16 measured thresholds of dissociative ionisation (of halomethanes, three hydrides and three carbonyls), ωB97M-V is off by a mean of 0.25 eV (2.1%), which passes the limit of 3% that was set beforehand, as do its trends."], "members": [{"member": "e⁻ + Al(nBu)Cl2 → AlCl2⁺ + nBu + 2 e⁻", "ωB97M-V": 11.26, "PBE0-D3(BJ)": 11.23, "r²SCAN-D4": 11.08, "B2GP-PLYP-D3(BJ)": 11.17, "CCSD(T)": 11.26}, {"member": "e⁻ + Si(nBu)Cl2 → SiCl2⁺ + nBu + 2 e⁻", "ωB97M-V": 11.42, "PBE0-D3(BJ)": 11.51, "r²SCAN-D4": 11.33, "B2GP-PLYP-D3(BJ)": 11.45, "CCSD(T)": 11.54}, {"member": "e⁻ + Sn(nBu)Cl2 → SnCl2⁺ + nBu + 2 e⁻", "ωB97M-V": 10.85, "PBE0-D3(BJ)": 10.77, "r²SCAN-D4": 10.65, "B2GP-PLYP-D3(BJ)": 10.83, "CCSD(T)": 10.91}], "agreement": {"margin": 0.05, "all methods": {"on_each_member's_sign": {"agree": 3, "disagree": 0}, "on_each_pair's_order": {"agree": 3, "disagree": 0}}, "PBE0-D3(BJ) against ωB97M-V": {"on_each_member's_sign": {"agree": 3, "disagree": 0}, "on_each_pair's_order": {"agree": 3, "disagree": 0}, "mean_difference": -0.00667, "mean_absolute_difference_as_percent_of_the_mean_size": 0.6, "mean_absolute_difference_in_changes_between_members_as_percent_of_their_mean_size": 29.8}, "r²SCAN-D4 against ωB97M-V": {"on_each_member's_sign": {"agree": 3, "disagree": 0}, "on_each_pair's_order": {"agree": 3, "disagree": 0}, "mean_difference": -0.157, "mean_absolute_difference_as_percent_of_the_mean_size": 1.4, "mean_absolute_difference_in_changes_between_members_as_percent_of_their_mean_size": 19.3}, "B2GP-PLYP-D3(BJ) against ωB97M-V": {"on_each_member's_sign": {"agree": 3, "disagree": 0}, "on_each_pair's_order": {"agree": 3, "disagree": 0}, "mean_difference": -0.0267, "mean_absolute_difference_as_percent_of_the_mean_size": 0.4, "mean_absolute_difference_in_changes_between_members_as_percent_of_their_mean_size": 21.1}, "CCSD(T) against ωB97M-V": {"on_each_member's_sign": {"agree": 3, "disagree": 0}, "on_each_pair's_order": {"agree": 3, "disagree": 0}, "mean_difference": 0.06, "mean_absolute_difference_as_percent_of_the_mean_size": 0.5, "mean_absolute_difference_in_changes_between_members_as_percent_of_their_mean_size": 21.1}}}, {"quantity": "the threshold at 0 K of dissociative attachment, with the electron on what remains, in eV", "methods_and_checks": ["A threshold is the least energy that an electron has to bring for the parts at rest, with no barrier or resonance calculated, and a negative one means that the step gives out energy. Single points in PySCF, in a triple-zeta basis with diffuse functions (quadruple zeta for CCSD(T)), on ωB97X-D3(BJ) structures, with a shared spin–orbit shift and, unless the value is vertical, zero-point energy. A member may never have been made. Each ion has the lowest form that any start reached. Other isomers weren't searched for, and may lie lower. Thresholds of attachment aren't checked against measurements."], "members": [{"member": "e⁻ + Al(nBu)Cl2 → AlCl2⁻ + nBu", "ωB97M-V": 1.1, "PBE0-D3(BJ)": 1.07, "r²SCAN-D4": 1.04, "B2GP-PLYP-D3(BJ)": 1.11, "CCSD(T)": 1.09}, {"member": "e⁻ + Si(nBu)Cl2 → SiCl2⁻ + nBu", "ωB97M-V": 0.72, "PBE0-D3(BJ)": 0.75, "r²SCAN-D4": 0.66, "B2GP-PLYP-D3(BJ)": 0.79, "CCSD(T)": 0.75}, {"member": "e⁻ + Sn(nBu)Cl2 → SnCl2⁻ + nBu", "ωB97M-V": -0.68, "PBE0-D3(BJ)": -0.69, "r²SCAN-D4": -0.82, "B2GP-PLYP-D3(BJ)": -0.7, "CCSD(T)": -0.68}], "agreement": {"margin": 0.05, "all methods": {"on_each_member's_sign": {"agree": 3, "disagree": 0}, "on_each_pair's_order": {"agree": 3, "disagree": 0}}, "PBE0-D3(BJ) against ωB97M-V": {"on_each_member's_sign": {"agree": 3, "disagree": 0}, "on_each_pair's_order": {"agree": 3, "disagree": 0}, "mean_difference": -0.00333, "mean_absolute_difference_as_percent_of_the_mean_size": 2.8, "mean_absolute_difference_in_changes_between_members_as_percent_of_their_mean_size": 3.4}, "r²SCAN-D4 against ωB97M-V": {"on_each_member's_sign": {"agree": 3, "disagree": 0}, "on_each_pair's_order": {"agree": 3, "disagree": 0}, "mean_difference": -0.0867, "mean_absolute_difference_as_percent_of_the_mean_size": 10.4, "mean_absolute_difference_in_changes_between_members_as_percent_of_their_mean_size": 4.5}, "B2GP-PLYP-D3(BJ) against ωB97M-V": {"on_each_member's_sign": {"agree": 3, "disagree": 0}, "on_each_pair's_order": {"agree": 3, "disagree": 0}, "mean_difference": 0.02, "mean_absolute_difference_as_percent_of_the_mean_size": 4.0, "mean_absolute_difference_in_changes_between_members_as_percent_of_their_mean_size": 5.1}, "CCSD(T) against ωB97M-V": {"on_each_member's_sign": {"agree": 3, "disagree": 0}, "on_each_pair's_order": {"agree": 3, "disagree": 0}, "mean_difference": 0.00667, "mean_absolute_difference_as_percent_of_the_mean_size": 1.6, "mean_absolute_difference_in_changes_between_members_as_percent_of_their_mean_size": 2.2}}}]}